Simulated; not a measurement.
{"material": "amorphous SiO₂/largely crystalline HfO₂ with an oxide layer of 75% Tb and 25% Mg", "family": "dipole layers between amorphous silica and largely crystalline hafnia", "design": {"dopant": "Tb", "codopant": "Mg", "share": 25}, "added_cations_1e14_per_cm2": {"Mg": 1.81, "Tb": 5.44}, "method": "Learned potentials made this structure. NEP89 quenched the two films, and PET-MAD relaxed them, and then, with every mass set to 25 u, melted the middle of the stack at 5000 K, held it at 3200 K for 4.5 ps, cooled it to 1400 K in 9 ps and then to 100 K, and relaxed it. r²SCAN in our DFT code at 500 eV (PAW, Γ point, dipole correction) then relaxed it for up to 12 steps, towards 0.12 eV/Å. Atoms tagged 0 stayed where the potentials put them, and those tagged 2 moved as one body. The undoped stacks' and crystalline oxides' values were calculated beforehand in our DFT code, with the same PAW files. A threshold shift is the vacuum step of a blank, which is the same stack with a layer of HfO₂, less this stack's. The learned potential is poor for open 4f shells, so it melted Y in place of Tb, and only the DFT relaxation tells the two apart. There Tb is trivalent, with its 4f electrons held in the core, so their levels are left out of the gap.", "check_against_measurements": "This method missed its check: for six elements, differences between mean shifts were 0.32 V off, where 0.25 was allowed and predicting no change gives 0.44. That supports a large change's direction, and not its size. The other quantities are unchecked. No measured shift was compared for Tb.", "limits": "There is no silicon channel, gate metal or fixed charge, and the layer was put at the interface by hand. The potentials have no explicit long-range electrostatics. PET-MAD's energies favour large dipoles more than r²SCAN's do, so it probably exaggerates differences between layers. The slab's free faces can set its gap. The melt's height is fixed by an assumed volume for each oxide, which the added thickness mostly repeats.", "note": "This is one small glass. Its step scatters from glass to glass by 0.6 to 1.2 V, depending on the layer, so only the mean of many is a prediction. A state's shares are as our DFT code divides it among the atoms, and another division would give other shares.", "caution": "Some of these results are doubtful; see the notes after them.", "zero_of_the_shifts": "The blank only adds HfO₂ to HfO₂, which should shift nothing, yet its vacuum step lies 0.26 ± 0.05 V from that of the stack with no layer, for an unknown cause. So the zero of these shifts is unsure by about that much, and those from the blank were mostly more negative than the measured ones.", "threshold_shift_of_all_cells_V": {"mean": -0.389, "standard_error": 0.071, "cells": 128, "mean_from_the_stack_with_no_layer": -0.124}, "r2SCAN": {"vacuum_step_hafnia_less_silica_eV": -1.423, "slab_gap_eV": 4.237, "highest_filled_state_shares": {"O": 0.94, "Si": 0.01, "Hf": 0.02, "Tb": 0.02, "Mg": 0.0}, "lowest_empty_state_shares": {"O": 0.39, "Si": 0.0, "Hf": 0.61, "Tb": 0.0, "Mg": 0.0}, "threshold_shift_V": -0.195, "largest_force_left_eV_per_angstrom": 0.063, "dopants": {"Mg": {"effective_coordination_number": 4.43, "oxygen_bond_angstrom": 2.019, "share_of_its_oxygens_on_Si": 0.2, "share_of_its_oxygens_on_Hf": 0.8}, "Tb": {"effective_coordination_number": 5.22, "oxygen_bond_angstrom": 2.26, "share_of_its_oxygens_on_Si": 0.35, "share_of_its_oxygens_on_Hf": 0.65}}, "Si_O_Si_bridges": 44, "oxygens_on_one_Si": 8, "O_O_bonds": 0}, "structure_from_the_learned_potentials": {"cell_angstrom": [10.5, 10.5, 29.0], "elements": "O O O O O O Si Si O Si Si O Si Si O O O Si O O O O O Si O Si O O O O O O Si O O Si Si Si O Si O O O O Si O O O Si O O Si Si Si O Si O O O Si O Si O O O Si O O O Si O O O Hf O Hf O O Hf O O O O O Hf Hf O O O O O O Hf O Hf O O O O Hf O O O O O O Hf Hf Hf Hf O O Hf O O O Hf Hf O O O Hf O O O Hf Hf Hf O Hf O O O Hf Hf O O Hf O O O O O Hf Tb Tb O Tb O Tb O O O O O O Tb O O Mg Mg Tb O", "tags": "0100101101011100000011111000011001011101100101010000111000100011111111112112211222121222121121121111222111121211222221222121222221211211121121111111111111111111111", "positions_angstrom": [[6.141, 8.973, 7.375], [8.314, 6.376, 12.017], [9.391, 1.949, 9.135], [10.166, 5.298, 6.329], [3.003, 7.821, 11.013], [6.963, 2.756, 8.487], [8.35, 3.229, 9.277], [1.651, 9.901, 13.968], [1.742, 6.793, 5.557], [4.339, 8.547, 10.459], [8.683, 5.002, 6.935], [8.964, 0.421, 11.287], [7.578, 4.901, 11.79], [8.315, 7.398, 13.304], [5.403, 3.307, 6.53], [3.148, 7.397, 7.734], [1.824, 9.548, 8.058], [3.17, 6.574, 6.329], [3.683, 3.306, 8.507], [4.172, 9.455, 9.124], [4.96, 9.49, 11.614], [7.452, 4.318, 13.305], [0.761, 7.674, 9.917], [3.348, 3.654, 10.058], [5.372, 7.376, 10.091], [0.199, 6.823, 6.079], [8.494, 9.266, 6.651], [4.538, 7.1, 5.6], [6.724, 8.22, 5.08], [4.4, 2.96, 11.098], [4.89, 2.799, 13.878], [7.877, 6.436, 6.714], [0.592, 8.653, 8.645], [1.829, 3.332, 10.541], [10.077, 9.801, 9.128], [9.04, 0.413, 9.649], [4.174, 10.185, 12.84], [0.65, 7.287, 14.119], [7.638, 0.006, 8.889], [1.528, 7.185, 11.242], [3.501, 1.086, 12.462], [3.407, 5.007, 6.58], [8.854, 4.558, 8.508], [2.648, 3.646, 12.952], [5.357, 8.448, 6.018], [0.766, 7.755, 12.564], [4.016, 9.436, 6.36], [2.914, 9.231, 13.207], [8.147, 7.855, 5.869], [7.968, 3.675, 6.249], [6.979, 1.038, 6.542], [7.304, 10.127, 7.362], [3.892, 2.648, 12.623], [5.162, 5.795, 9.966], [8.598, 8.958, 12.947], [4.506, 4.257, 7.496], [0.11, 7.644, 7.481], [5.345, 5.358, 8.41], [9.538, 6.969, 14.366], [3.329, 9.028, 7.808], [9.567, 7.525, 5.101], [6.842, 2.643, 6.877], [8.22, 3.747, 10.818], [0.411, 10.445, 13.058], [7.05, 7.197, 14.277], [9.286, 10.442, 12.825], [3.664, 5.252, 10.258], [9.899, 2.281, 16.297], [6.144, 5.188, 11.095], [1.386, 4.058, 11.978], [2.294, 0.578, 14.882], [0.043, 3.649, 12.732], [10.312, 3.625, 23.919], [3.41, 9.209, 18.575], [10.327, 7.652, 20.043], [10.311, 10.315, 22.393], [5.061, 9.197, 22.106], [6.815, 5.818, 20.124], [4.943, 6.625, 19.735], [5.06, 6.475, 21.907], [5.062, 3.946, 22.097], [6.809, 3.626, 23.916], [3.335, 0.066, 20.276], [8.561, 9.2, 22.1], [4.908, 1.482, 19.849], [6.811, 5.064, 22.387], [10.313, 6.431, 23.858], [10.309, 1.182, 23.87], [7.804, 1.722, 18.05], [1.56, 9.196, 22.102], [10.43, 5.135, 20.19], [3.302, 5.217, 20.238], [1.56, 7.723, 23.49], [3.202, 7.779, 20.028], [3.473, 3.975, 18.385], [8.562, 3.95, 22.104], [10.409, 10.462, 20.262], [3.17, 2.597, 19.916], [9.88, 10.091, 16.702], [8.326, 0.776, 16.169], [5.069, 1.224, 21.909], [8.561, 6.478, 21.904], [3.308, 8.871, 23.92], [6.683, 0.438, 20.238], [7.025, 2.444, 15.777], [1.833, 2.643, 17.762], [6.866, 3.582, 17.574], [1.561, 2.476, 23.495], [8.779, 6.203, 19.641], [5.06, 7.724, 23.493], [1.055, 8.687, 14.918], [10.252, 2.318, 19.288], [10.313, 5.062, 22.387], [3.312, 6.429, 23.862], [1.565, 6.473, 21.904], [10.309, 8.873, 23.917], [3.311, 10.31, 22.392], [10.251, 8.932, 18.474], [6.81, 6.432, 23.861], [6.811, 8.874, 23.919], [8.562, 1.23, 21.909], [1.53, 1.39, 19.765], [1.563, 3.943, 22.1], [9.059, 7.243, 17.875], [3.312, 3.623, 23.917], [3.312, 5.061, 22.387], [8.56, 7.728, 23.489], [5.062, 2.478, 23.491], [3.314, 1.181, 23.862], [8.664, 1.003, 19.767], [1.557, 1.223, 21.912], [5.385, 8.383, 18.895], [6.719, 10.082, 16.356], [6.811, 10.316, 22.394], [10.469, 3.867, 17.749], [9.888, 4.75, 16.064], [7.02, 5.17, 16.366], [8.561, 2.477, 23.496], [4.722, 0.506, 18.078], [5.527, 3.275, 19.1], [6.815, 1.183, 23.869], [1.59, 7.86, 18.09], [4.668, 3.428, 16.696], [1.575, 6.522, 19.742], [1.093, 0.966, 16.536], [9.24, 3.418, 14.378], [1.527, 6.135, 14.717], [2.741, 6.73, 16.391], [8.727, 0.916, 14.048], [5.664, 4.792, 14.745], [4.29, 5.836, 17.989], [8.431, 9.74, 18.853], [1.65, 5.158, 18.054], [1.409, 5.618, 11.543], [3.75, 8.723, 16.651], [8.571, 4.448, 18.462], [5.484, 8.403, 15.297], [5.139, 10.266, 14.129], [4.455, 6.508, 15.063], [6.528, 9.846, 18.376], [8.667, 6.266, 16.196], [5.026, 1.399, 15.713], [1.614, 10.406, 18.356]]}, "structure_after_r2SCAN": {"cell_angstrom": [10.5, 10.5, 29.0], "elements": "O O O O O O Si Si O Si Si O Si Si O O O Si O O O O O Si O Si O O O O O O Si O O Si Si Si O Si O O O O Si O O O Si O O Si Si Si O Si O O O Si O Si O O O Si O O O Si O O O Hf O Hf O O Hf O O O O O Hf Hf O O O O O O Hf O Hf O O O O Hf O O O O O O Hf Hf Hf Hf O O Hf O O O Hf Hf O O O Hf O O O Hf Hf Hf O Hf O O O Hf Hf O O Hf O O O O O Hf Tb Tb O Tb O Tb O O O O O O Tb O O Mg Mg Tb O", "tags": "0100101101011100000011111000011001011101100101010000111000100011111111112112211222121222121121121111222111121211222221222121222221211211121121111111111111111111111", "positions_angstrom": [[6.141, 8.973, 7.375], [8.269, 6.365, 11.953], [9.391, 1.949, 9.135], [10.166, 5.298, 6.329], [3.026, 7.746, 10.95], [6.963, 2.756, 8.487], [8.35, 3.223, 9.269], [1.697, 9.752, 13.937], [1.742, 6.793, 5.557], [4.355, 8.493, 10.409], [8.683, 5.002, 6.935], [9.01, 0.428, 11.276], [7.54, 4.887, 11.76], [8.317, 7.381, 13.241], [5.403, 3.307, 6.53], [3.148, 7.397, 7.734], [1.824, 9.548, 8.058], [3.17, 6.574, 6.329], [3.683, 3.306, 8.507], [4.172, 9.455, 9.124], [4.988, 9.419, 11.559], [7.378, 4.313, 13.268], [0.765, 7.644, 9.881], [3.307, 3.635, 10.036], [5.401, 7.341, 10.043], [0.199, 6.823, 6.079], [8.494, 9.266, 6.651], [4.538, 7.1, 5.6], [6.724, 8.22, 5.08], [4.332, 2.891, 11.056], [4.77, 2.632, 13.784], [7.877, 6.436, 6.714], [0.592, 8.653, 8.645], [1.773, 3.311, 10.458], [10.077, 9.801, 9.128], [9.045, 0.414, 9.639], [4.151, 10.115, 12.738], [0.649, 7.164, 13.996], [7.638, 0.006, 8.889], [1.545, 7.126, 11.178], [3.381, 0.957, 12.319], [3.407, 5.007, 6.58], [8.854, 4.558, 8.508], [2.539, 3.518, 12.882], [5.357, 8.448, 6.018], [0.785, 7.735, 12.481], [4.016, 9.436, 6.36], [2.945, 9.102, 13.145], [8.147, 7.855, 5.869], [7.968, 3.675, 6.249], [6.979, 1.038, 6.542], [7.304, 10.127, 7.362], [3.775, 2.516, 12.538], [5.143, 5.765, 9.96], [8.594, 8.931, 12.863], [4.506, 4.257, 7.496], [0.11, 7.644, 7.481], [5.345, 5.358, 8.41], [9.547, 6.919, 14.25], [3.329, 9.028, 7.808], [9.567, 7.525, 5.101], [6.842, 2.643, 6.877], [8.194, 3.735, 10.804], [0.41, 10.364, 13.13], [7.108, 7.182, 14.28], [9.294, 10.406, 12.797], [3.647, 5.224, 10.26], [9.739, 2.219, 16.21], [6.096, 5.142, 11.092], [1.305, 3.999, 11.903], [2.375, 0.429, 14.842], [-0.052, 3.581, 12.614], [10.143, 3.521, 23.713], [3.24, 9.104, 18.404], [10.158, 7.543, 19.848], [10.142, 10.211, 22.187], [4.892, 9.093, 21.9], [6.646, 5.703, 19.924], [4.786, 6.529, 19.542], [4.891, 6.371, 21.701], [4.892, 3.841, 21.891], [6.64, 3.522, 23.71], [3.169, -0.028, 20.078], [8.392, 9.096, 21.895], [4.746, 1.391, 19.667], [6.642, 4.96, 22.181], [10.144, 6.327, 23.653], [10.14, 1.078, 23.664], [7.636, 1.635, 17.91], [1.391, 9.091, 21.896], [10.28, 5.024, 19.948], [3.138, 5.12, 20.04], [1.391, 7.619, 23.284], [3.045, 7.682, 19.854], [3.305, 3.875, 18.21], [8.393, 3.846, 21.898], [10.254, 10.34, 20.056], [3.01, 2.498, 19.744], [9.739, 10.0, 16.51], [8.174, 0.712, 16.064], [4.899, 1.12, 21.703], [8.392, 6.374, 21.698], [3.139, 8.767, 23.715], [6.517, 0.325, 20.046], [6.887, 2.389, 15.644], [1.666, 2.551, 17.617], [6.715, 3.501, 17.437], [1.392, 2.372, 23.289], [8.603, 6.1, 19.438], [4.891, 7.62, 23.287], [1.129, 8.505, 14.869], [10.087, 2.199, 19.119], [10.144, 4.958, 22.181], [3.142, 6.324, 23.656], [1.396, 6.368, 21.698], [10.14, 8.768, 23.712], [3.142, 10.205, 22.186], [10.09, 8.826, 18.285], [6.641, 6.328, 23.656], [6.642, 8.769, 23.713], [8.393, 1.126, 21.704], [1.372, 1.294, 19.569], [1.394, 3.839, 21.894], [8.884, 7.138, 17.691], [3.143, 3.519, 23.712], [3.143, 4.957, 22.182], [8.391, 7.624, 23.283], [4.893, 2.374, 23.286], [3.144, 1.077, 23.656], [8.51, 0.886, 19.587], [1.388, 1.119, 21.706], [5.234, 8.284, 18.731], [6.569, 10.027, 16.232], [6.642, 10.211, 22.188], [10.308, 3.797, 17.624], [9.711, 4.696, 15.951], [6.827, 5.111, 16.278], [8.392, 2.373, 23.29], [4.555, 0.418, 17.905], [5.358, 3.18, 18.939], [6.646, 1.079, 23.664], [1.446, 7.778, 17.917], [4.49, 3.349, 16.534], [1.416, 6.428, 19.543], [0.952, 0.892, 16.341], [9.125, 3.332, 14.275], [1.475, 5.944, 14.512], [2.64, 6.627, 16.22], [8.687, 0.888, 13.97], [5.495, 4.622, 14.645], [4.143, 5.741, 17.804], [8.27, 9.64, 18.65], [1.513, 5.073, 17.858], [1.366, 5.567, 11.489], [3.659, 8.618, 16.5], [8.405, 4.322, 18.328], [5.392, 8.307, 15.147], [5.122, 10.216, 14.006], [4.363, 6.417, 14.868], [6.36, 9.751, 18.225], [8.455, 6.211, 15.985], [4.849, 1.24, 15.638], [1.459, 10.314, 18.154]]}, "notes_on_the_results": {"known_limit": "Where our DFT code holds a lanthanide's 4f shell in the core, it uses pslibrary's PAW files with an added f projector. That projector was set by agreement with VASP, so a repeat in VASP isn't wholly independent. "}, "run_times": ["melt and quench of 2 cells with the learned potential PET-MAD, 64 runs (163 atoms): 2,876 to 5,284 s each on 4 vCPUs (AMD EPYC, Intel Xeon).", "r²SCAN relaxation in our DFT code, 128 runs (163 atoms): 132 to 1,214 s each on 16 vCPUs (AMD EPYC, Intel Xeon).", "HSE06 single point in our DFT code, 4 runs (163 atoms): 536 to 1,090 s each on 16 vCPUs (AMD EPYC, Intel Xeon)."]}